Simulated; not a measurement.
{"material": "amorphous Y₀.₉Al₀.₁O₁.₅ on 4H-SiC", "family": "amorphous insulators on GaN and silicon carbide", "design": {"channel": "4H-SiC", "host": "Y", "guest": "Al", "share": 0.1, "nitrogen": 0}, "what": "one cell of amorphous Y₀.₉Al₀.₁O₁.₅", "formula": "Al4Y36O60", "method": "Quenched from the melt with the learned potential PET-MAD, which also gave the vibrations, and relaxed with its cell in r²SCAN (our DFT code). The gap with vibrations is from one snapshot, so its difference from the gap at rest is noisy. A gap is at Γ. It passes over one filled level for every 20 anions, and up to as many empty ones that are spread over fewer than ten atoms. The optical permittivity is from r²SCAN in VASP.", "check_against_measurements": {"summary": "Barriers for holes were compared with 18 photoemission values from three groups, mostly of simple oxides on GaN. A change of insulator within one group's values was 0.63 eV off, against 1.03 eV for predicting no change, but among the metal oxides alone it was hardly better than predicting no change. Barriers for electrons failed the same check (1.6 eV off, no better than no change), and oxynitrides, the interface's own dipole and the other properties are unchecked.", "properties": {"barrier for holes": {"bar": "missed, with an error in a change of 0.63 eV, where 0.5 was allowed and predicting no change gives 1.03", "least_change_taken_as_resolved": "0.65 eV"}}, "failed": {"barrier for electrons": "an error in a change of 1.63 eV, against a bar of 0.50 and 1.60 for predicting no change"}}, "known_limit": "Against 12 measured cases on GaN and SiC, ten of this method's conduction edges were within about 0.8 eV, as often high as low. MgO's was about 3 eV too low, and that of an oxide of Al and Ti 1.5 eV too high. So a change in the barrier for electrons between insulators was no better than predicting none.", "caveats": ["By our own rule, a cell is partly crystallised if its cations' strongest Bragg peak is over half a perfect crystal's. Glassy ones have 0.15 to 0.4 of it, and some lie between.", "The hybrid's gaps of these glasses can miss those of real films by about 2 eV either way. Silica's is 9.9 eV against a measured 8.9 (Afanas'ev and Stesmans, 2000), and MgO's barriers on GaN are 2.3 eV for holes and 0.1 for electrons, against a measured 1.2 and 2.8 (Supardan and colleagues, 2019)."], "quench_ps": 14.1, "partly_crystallised": false, "density_g_cm3": 4.732, "optical_permittivity_zz": 3.626, "gap_ev": {"r2scan": 4.167, "hse06": 5.147, "dielectric_dependent_pbe0": 6.107, "dielectric_dependent_pbe0_with_vibrations": 5.896}, "cations": {"Al": {"anions_around": 4.25, "median_bond_angstrom": 1.788}, "Y": {"anions_around": 6.028, "median_bond_angstrom": 2.282}}, "largest_force_left_ev_angstrom": 0.047, "structure_from_learned_potential": {"lattice_angstrom": [[11.445, 0.0, 0.0], [0.0, 11.445, 0.0], [0.0, 0.0, 11.445]], "sites_fractional": [["O", 0.4719, 0.9739, 0.2691], ["Y", 0.276, 0.4854, 0.504], ["O", 0.3773, 0.9759, 0.0035], ["O", 0.8824, 0.9773, 0.9918], ["Y", 0.8135, 0.0876, 0.3833], ["Y", 0.6599, 0.2649, 0.6921], ["O", 0.3509, 0.3618, 0.6233], ["Y", 0.2016, 0.9773, 0.6183], ["O", 0.6652, 0.9819, 0.1093], ["O", 0.6429, 0.1645, 0.5222], ["Y", 0.8536, 0.3258, 0.9031], ["O", 0.2776, 0.3271, 0.8783], ["Y", 0.2123, 0.2676, 0.709], ["O", 0.0441, 0.6941, 0.7687], ["O", 0.3176, 0.8399, 0.7178], ["Y", 0.4908, 0.6104, 0.3157], ["Y", 0.695, 0.9784, 0.6295], ["Y", 0.3314, 0.3408, 0.2344], ["O", 0.7795, 0.7068, 0.004], ["Y", 0.586, 0.3386, 0.4038], ["O", 0.4463, 0.2322, 0.0634], ["O", 0.9534, 0.2684, 0.0652], ["Y", 0.9662, 0.1141, 0.7128], ["Al", 0.5548, 0.3135, 0.9831], ["O", 0.3232, 0.6019, 0.6564], ["O", 0.7086, 0.2216, 0.2831], ["O", 0.9633, 0.1977, 0.3066], ["O", 0.6736, 0.2184, 0.0149], ["O", 0.084, 0.8676, 0.5073], ["Y", 0.8467, 0.3497, 0.2188], ["Y", 0.0309, 0.8772, 0.9307], ["O", 0.536, 0.4514, 0.0448], ["Y", 0.1904, 0.664, 0.1539], ["O", 0.3412, 0.7969, 0.1577], ["O", 0.347, 0.5691, 0.9033], ["O", 0.1983, 0.237, 0.116], ["O", 0.043, 0.2558, 0.8201], ["O", 0.3573, 0.5469, 0.1659], ["O", 0.041, 0.9441, 0.7481], ["Y", 0.937, 0.5911, 0.3752], ["Y", 0.4987, 0.0528, 0.4448], ["Y", 0.7124, 0.0514, 0.9281], ["Al", 0.2487, 0.907, 0.0704], ["O", 0.8663, 0.5522, 0.2079], ["O", 0.5838, 0.8925, 0.9042], ["O", 0.2938, 0.0951, 0.7679], ["Y", 0.5698, 0.1348, 0.1776], ["O", 0.6356, 0.7516, 0.2354], ["Y", 0.6801, 0.5691, 0.1207], ["Y", 0.0545, 0.2923, 0.4454], ["O", 0.1978, 0.3708, 0.3614], ["O", 0.1035, 0.6756, 0.3241], ["O", 0.145, 0.0152, 0.0053], ["O", 0.677, 0.94, 0.4222], ["O", 0.1709, 0.9342, 0.2172], ["O", 0.8685, 0.0335, 0.5622], ["O", 0.6186, 0.6905, 0.4728], ["Y", 0.2357, 0.694, 0.8075], ["Y", 0.9365, 0.5895, 0.0338], ["O", 0.5541, 0.3375, 0.8327], ["O", 0.599, 0.412, 0.5797], ["O", 0.1066, 0.517, 0.0879], ["Al", 0.6939, 0.791, 0.3778], ["O", 0.8038, 0.422, 0.7196], ["O", 0.8044, 0.169, 0.7935], ["Y", 0.0281, 0.8546, 0.3267], ["O", 0.6422, 0.4817, 0.2884], ["Y", 0.2951, 0.1518, 0.9695], ["Y", 0.032, 0.1113, 0.1429], ["O", 0.9941, 0.7692, 0.1033], ["Y", 0.816, 0.8553, 0.1365], ["O", 0.7738, 0.8272, 0.7225], ["O", 0.1069, 0.1545, 0.5849], ["O", 0.8911, 0.6253, 0.5716], ["Y", 0.4502, 0.7402, 0.5944], ["O", 0.3702, 0.7122, 0.4224], ["O", 0.9081, 0.9834, 0.2486], ["Y", 0.118, 0.3633, 0.9819], ["O", 0.5964, 0.0856, 0.7652], ["Y", 0.7045, 0.5605, 0.6031], ["O", 0.984, 0.4737, 0.8882], ["O", 0.569, 0.6284, 0.7231], ["O", 0.5152, 0.9203, 0.6105], ["O", 0.5361, 0.677, 0.0216], ["O", 0.4229, 0.4511, 0.3835], ["Y", 0.433, 0.4665, 0.7574], ["Y", 0.3167, 0.8781, 0.3326], ["Y", 0.6623, 0.7342, 0.8582], ["Y", 0.4425, 0.9743, 0.7923], ["O", 0.1992, 0.7859, 0.979], ["Al", 0.4312, 0.5629, 0.0293], ["O", 0.7876, 0.4452, 0.0322], ["O", 0.1087, 0.4182, 0.5963], ["O", 0.4606, 0.2156, 0.3234], ["O", 0.9066, 0.4066, 0.4018], ["Y", 0.9792, 0.5079, 0.7025], ["Y", 0.5149, 0.8578, 0.0964], ["O", 0.8474, 0.7704, 0.3559], ["Y", 0.9508, 0.8061, 0.636], ["O", 0.3219, 0.9993, 0.4766]]}, "structure_after_r2scan": {"lattice_angstrom": [[11.654, 0.001, 0.15], [0.001, 11.378, 0.305], [0.15, 0.305, 11.307]], "sites_fractional": [["O", 0.4693, 0.969, 0.2721], ["Y", 0.2756, 0.4967, 0.4999], ["O", 0.3759, 0.9765, 0.0015], ["O", 0.8684, 0.9645, 0.9674], ["Y", 0.8206, 0.0845, 0.3812], ["Y", 0.6582, 0.2639, 0.6918], ["O", 0.3471, 0.3672, 0.622], ["Y", 0.1974, 0.9768, 0.6186], ["O", 0.6627, 0.984, 0.108], ["O", 0.6413, 0.1615, 0.5229], ["Y", 0.854, 0.3232, 0.9062], ["O", 0.2736, 0.3328, 0.8709], ["Y", 0.208, 0.2674, 0.7048], ["O", 0.0423, 0.691, 0.7664], ["O", 0.3137, 0.84, 0.7207], ["Y", 0.4952, 0.613, 0.3185], ["Y", 0.6912, 0.9753, 0.6268], ["Y", 0.34, 0.3413, 0.2384], ["O", 0.7787, 0.7064, 0.0013], ["Y", 0.5886, 0.3374, 0.406], ["O", 0.4516, 0.2313, 0.0645], ["O", 0.9622, 0.2659, 0.0682], ["Y", 0.9616, 0.1143, 0.7131], ["Al", 0.5572, 0.314, 0.9782], ["O", 0.315, 0.6018, 0.663], ["O", 0.7177, 0.2229, 0.2812], ["O", 0.9724, 0.1962, 0.3148], ["O", 0.6768, 0.2224, 0.0079], ["O", 0.0854, 0.8695, 0.4996], ["Y", 0.8576, 0.3496, 0.219], ["Y", 0.0344, 0.8883, 0.9359], ["O", 0.5426, 0.4534, 0.0322], ["Y", 0.1975, 0.653, 0.1554], ["O", 0.3374, 0.7956, 0.1638], ["O", 0.3452, 0.5727, 0.9122], ["O", 0.2066, 0.2396, 0.118], ["O", 0.0376, 0.2589, 0.8135], ["O", 0.3608, 0.5397, 0.1683], ["O", 0.0397, 0.9429, 0.7453], ["Y", 0.9327, 0.5894, 0.3754], ["Y", 0.498, 0.0472, 0.4442], ["Y", 0.7056, 0.0499, 0.9226], ["Al", 0.2491, 0.9067, 0.0712], ["O", 0.8673, 0.554, 0.2066], ["O", 0.5802, 0.8905, 0.9051], ["O", 0.2941, 0.097, 0.7661], ["Y", 0.5804, 0.1379, 0.1793], ["O", 0.6393, 0.7556, 0.2349], ["Y", 0.6842, 0.5657, 0.1193], ["Y", 0.0599, 0.2975, 0.4453], ["O", 0.2031, 0.378, 0.3585], ["O", 0.1019, 0.6701, 0.3233], ["O", 0.1479, 0.0219, 0.0051], ["O", 0.6791, 0.9414, 0.4192], ["O", 0.1723, 0.9396, 0.2185], ["O", 0.8684, 0.0265, 0.5661], ["O", 0.6129, 0.692, 0.4743], ["Y", 0.2282, 0.6917, 0.8124], ["Y", 0.9385, 0.5953, 0.0283], ["O", 0.5417, 0.3287, 0.8266], ["O", 0.6119, 0.4156, 0.574], ["O", 0.106, 0.5197, 0.0802], ["Al", 0.6927, 0.7924, 0.3769], ["O", 0.8014, 0.4289, 0.7299], ["O", 0.802, 0.1735, 0.7902], ["Y", 0.0256, 0.8499, 0.318], ["O", 0.6406, 0.4863, 0.2905], ["Y", 0.3032, 0.1579, 0.9701], ["Y", 0.0513, 0.1165, 0.1568], ["O", 0.989, 0.7749, 0.1051], ["Y", 0.813, 0.8549, 0.1327], ["O", 0.7657, 0.813, 0.7131], ["O", 0.1066, 0.1549, 0.5852], ["O", 0.8903, 0.6278, 0.5704], ["Y", 0.4468, 0.737, 0.6001], ["O", 0.3669, 0.7026, 0.4278], ["O", 0.9111, 0.9866, 0.2387], ["Y", 0.1159, 0.3652, 0.9807], ["O", 0.5946, 0.0826, 0.7618], ["Y", 0.7034, 0.5666, 0.6134], ["O", 0.9835, 0.4732, 0.889], ["O", 0.5601, 0.6269, 0.7303], ["O", 0.5146, 0.9165, 0.6132], ["O", 0.5353, 0.6788, 0.0343], ["O", 0.426, 0.4487, 0.386], ["Y", 0.4167, 0.4609, 0.7657], ["Y", 0.3097, 0.8743, 0.3388], ["Y", 0.6559, 0.7319, 0.8607], ["Y", 0.438, 0.9726, 0.7917], ["O", 0.1979, 0.7872, 0.9843], ["Al", 0.4361, 0.5632, 0.0308], ["O", 0.7952, 0.4416, 0.0389], ["O", 0.1087, 0.4227, 0.5902], ["O", 0.4689, 0.214, 0.3243], ["O", 0.909, 0.4032, 0.4039], ["Y", 0.979, 0.5075, 0.7007], ["Y", 0.5129, 0.8607, 0.1013], ["O", 0.8439, 0.7711, 0.3527], ["Y", 0.9476, 0.8091, 0.6352], ["O", 0.3236, 0.9939, 0.4783]]}, "run_times": ["r²SCAN and HSE06 on the channel's crystal in our DFT code (8 atoms): 8 s on 16 vCPUs (Intel Xeon).", "melt, quench and vibrations of the glass with PET-MAD, 6 runs (100 atoms): 1,407 to 1,757 s each on 4 vCPUs (AMD EPYC).", "r²SCAN relaxation of the glass in our DFT code, 6 runs (100 atoms): 154 to 314 s each on 16 vCPUs (AMD EPYC).", "levels of the glass in our DFT code, once with HSE06 and twice with dielectric-dependent PBE0, 6 runs (100 atoms): 286 to 358 s each on 16 vCPUs (AMD EPYC, Intel Xeon).", "melt and quench of the insulator on the channel with PET-MAD, 10 runs (275 atoms): 812 to 1,615 s each on 16 vCPUs (AMD EPYC, Intel Xeon).", "r²SCAN relaxation of the stack in our DFT code, 10 runs (371 atoms): 208 to 625 s each on 16 vCPUs (AMD EPYC, Intel Xeon)."]}